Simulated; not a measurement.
{"formula": "C10H6O6", "space_group": "C2/c", "property": "spin–orbit splittings at the band edges", "method": {"name": "r²SCAN with spin–orbit coupling", "program": "dft", "known_error": "In our tests on 11 semiconductors with no atom heavier than tellurium, r²SCAN's split-off energies were typically 5% under the measured ones (in Carrier and Wei, arXiv:cond-mat/0403409), while its gaps are usually too narrow, and its spin splittings have had only one test against measurement (Sakano et al., arXiv:1205.3005)."}, "notes": ["The bands, and so the gap, were made self-consistent with spin–orbit coupling, with no atom moved.", "The crystal has an inversion, which with time reversal keeps every level twofold, so no band's spins are split.", "Coordinates of k are in the reciprocal axes of the conventional cell.", "The remaining notes are on the crystal's structure and ground state.", "In a crystal of molecules, the gap in r²SCAN+rVV10 was typically 35 to 45% narrower than by G₀W₀ in our tests."], "structure": {"cell": {"a": 12.853, "b": 6.595, "c": 10.053, "beta": 96.89}, "sites": [["C", "8f", 0.0457, 0.0762, 0.2158], ["C", "8f", 0.0529, 0.2615, 0.5893], ["C", "8f", 0.0921, 0.066, 0.6411], ["C", "8f", 0.1861, 0.0237, 0.1064], ["C", "8f", 0.1899, 0.2129, 0.1588], ["H", "8f", 0.0643, 0.4394, 0.9392], ["H", "8f", 0.2417, 0.0471, 0.5488], ["H", "8f", 0.2439, 0.3374, 0.1578], ["O", "8f", 0.0428, 0.3095, 0.8898], ["O", "8f", 0.1048, 0.2479, 0.2248], ["O", "8f", 0.1074, 0.3693, 0.5246]], "relaxed_in": "r²SCAN+rVV10", "starting_structure": "a measured one from the Crystallography Open Database"}, "values": {"r²SCAN_gap_without_the_coupling_eV": 2.52, "r²SCAN_gap_with_the_coupling_eV": 2.52, "valence_top_at": "Γ", "conduction_bottom_at": "near k = (0, 0.28, 0)", "valence_spin_splitting_meV": 0, "valence_spin_splitting_coefficient_α_eV_Å": 0, "conduction_spin_splitting_meV": 0, "conduction_spin_splitting_coefficient_α_eV_Å": 0}, "ground_state": {"method": "r²SCAN+rVV10", "program": "dft", "energy_above_hull_meV_per_atom": 250, "magnetic_order": "none"}, "notes_on_the_results": {"notes": ["Without the coupling, neither edge is a threefold level that lies clear of the other bands, so no split-off energy is given.", "The remaining notes are on the crystal's structure and ground state.", "Its volume ends 8% smaller than in the measured structure from which it began. The calculation leaves out thermal and zero-point expansion."]}, "run_times": {"this_property": ["r²SCAN single point (44 atoms, 24 k-points): 14 s on 4 vCPUs (Intel Xeon).", "r²SCAN single point (44 atoms, 96 k-points): 11 s on 16 vCPUs (AMD EPYC).", "r²SCAN single point with band energies, 2 runs (44 atoms, 24 k-points): 8 s (bands at 15 k-points) and 13 s (bands at 43 k-points) on 16 vCPUs (AMD EPYC).", "r²SCAN+SOC single point with band energies (44 atoms, 24 k-points, with a search for the band edges over many further k-points): 16 s on 16 vCPUs (AMD EPYC).", "Together these used 14 vCPU-minutes."]}}